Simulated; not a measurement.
{"formula": "Cs3Cu2CdCl9", "space_group": "P-3m1", "property": "band gap", "method": {"name": "HSE06, without phonons or spin–orbit coupling", "program": "dft", "known_error": "In our tests on 44 magnetic insulators of 3d metals, HSE06 missed the measured gap, mostly an edge of absorption, by 0.7 eV on average, and was usually too wide."}, "notes": ["Whether the gap is direct is judged in the zone of the magnetic cell, which is twice as large as the crystal's primitive cell and folds its bands.", "The remaining notes are on the crystal's structure and ground state.", "Without a U, r²SCAN+rVV10 can turn an insulating oxide or halide with moments into a metal.", "r²SCAN+rVV10 can give a metal moments that are too large, or that the real one lacks, and can choose the wrong order."], "caution": "The crystal's structure or ground state is in some doubt; see the notes after the results.", "values": {"band_gap_eV": 0.84, "gap_type": "direct", "least_direct_gap_eV": 0.84, "sizes_of_the_largest_moments_within_atomic_spheres_μB": {"Cu": 0.69}}, "structure": {"cell": {"a": 7.073, "c": 8.679}, "sites": [["Cs", "1a", 0, 0, 0], ["Cs", "2d", "1/3", "2/3", 0.3345], ["Cu", "2d", "1/3", "2/3", 0.8449], ["Cd", "1b", 0, 0, 0.5], ["Cl", "3e", 0.5, 0, 0], ["Cl", "6i", 0.1726, 0.8274, 0.677]], "relaxed_in": "r²SCAN+rVV10", "starting_structure": "a calculated one from the Alexandria database"}, "ground_state": {"method": "r²SCAN+rVV10", "program": "dft", "energy_above_hull_meV_per_atom": 31, "band_gap_eV": 0.0, "magnetic_order": "antiferromagnetic"}, "notes_on_the_results": {"notes": ["The structure was relaxed as a metal's, since r²SCAN+rVV10 leaves it no gap.", "The remaining notes are on the crystal's structure and ground state.", "In its magnetic order, a distortion strains the crystal by up to 1.0% and shifts atoms by up to 0.06 Å, which is averaged out in the structure that is given."]}, "run_times": {"this_property": ["HSE06 single point with band energies, 3 runs (30 atoms, 18 k-points, spin-polarised): from 2.0 min to 3.1 min (both of those: bands at 9 k-points) on 32 vCPUs (Intel Xeon), summing to 7.9 min.", "PBEsol+U single point, 6 runs (30 atoms, 4 k-points, spin-polarised): 15 to 27 s each on 4 vCPUs (Intel Xeon), summing to 2.2 min.", "PBEsol+U search for the lowest filling of the orbitals (30 atoms, 4 k-points, spin-polarised, light settings): 37 s on 4 vCPUs (Intel Xeon).", "Together these used 4.4 vCPU-hours."]}}